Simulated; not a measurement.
{"formula": "Rb4As3", "space_group": "Cmcm", "property": "Bader charges", "method": {"name": "r²SCAN+rVV10, with Bader's analysis of the density", "program": "our DFT code", "known_error": "In our tests on over 100 crystals, our DFT code's and VASP's mean charges of an element differed by 0.01 e in the median, and by about 0.3 e at most, in perchlorates, where our DFT code's match a calculation with all the electrons."}, "notes": ["Sites are numbered by element in the order of the structure's list, and are given only where an element's atoms differ by 0.05 e or more.", "A Bader charge is not an oxidation state: in a salt it's usually smaller, and in an alloy it also counts how the atoms share the space.", "Our own script averages the atoms' charges, and gives any maximum of the density on a bond between two like atoms of a non-metal or metalloid to those atoms.", "The remaining notes are on the crystal's structure and ground state.", "r²SCAN+rVV10 can choose the wrong magnetic order, or give one to a crystal that really has none."], "caution": "The crystal's structure or ground state is in some doubt; see the notes after the results.", "values": {"mean_charges_e": {"Rb": 0.72, "As": -0.96}, "charges_of_unlike_sites_e": {"As1": -0.56, "As2": -1.16}, "mean_basin_volumes_Å3": {"Rb": 31.0, "As": 42.6}}, "structure": {"cell": {"a": 5.354, "b": 11.934, "c": 15.765}, "sites": [["Rb", "4a", 0, 0, 0], ["Rb", "4c", 0, 0.0241, 0.25], ["Rb", "8f", 0, 0.3096, 0.1096], ["As", "4c", 0, 0.7226, 0.25], ["As", "8f", 0, 0.3835, 0.6196]], "relaxed_in": "r²SCAN+rVV10", "starting_structure": "a calculated one, made by putting other elements into a structure from the Materials Project or the Crystallography Open Database and relaxing it with the learned potential PET-OMat"}, "ground_state": {"method": "r²SCAN+rVV10", "program": "our DFT code", "energy_above_hull_meV_per_atom": 3, "magnetic_order": "antiferromagnetic"}, "notes_on_the_results": {"notes": ["The remaining notes are on the crystal's structure and ground state.", "In r²SCAN+rVV10, a gap as narrow as this crystal's is often half the real one, or less."]}, "run_times": {"this_property": ["Our DFT code, r²SCAN+rVV10 single point with Bader charges (28 atoms, 40 k-points, spin-polarised): 59 s on 16 vCPUs (AMD EPYC)."]}}